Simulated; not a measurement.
{"property": "capture of carriers at a defect's level", "host": "α-quartz SiO₂", "formula": "SiO2", "space_group": "P3_221", "defect": "C on a site of O next to Zr on a site of Si", "symbol": "C_O–Zr_Si", "level": "(+1/0)", "method": "Every value is calculated by DFT, and not measured, in our plane-wave PAW DFT code. Each is under its method's name: the screened hybrid HSE06; DD-r²SCAN, which is r²SCAN with a share of 1/ε∞ = 0.417 of unscreened exact exchange; the middle-range hybrid HISS; or plain r²SCAN, whose gap is too narrow. The cell has 144 sites, on r²SCAN's lattice, with one mean-value k-point and smooth cutoffs centred on 510 eV (HSE06 and HISS) and 540 eV (DD-r²SCAN and r²SCAN). Each charge's start came from a search of many sites, shapes and spins in r²SCAN and HSE06, on an earlier build. HSE06 relaxed those starts. To find two states that a downhill path joins, one charge's structure is then given the other charge and relaxed. Each method relaxed both states at those spins, and followed each along the line through the minima, with closed shells kept unpolarised. Lower electronic states were searched for at both minima's structures, and not at the other points. The points take a looser SCF tolerance than the default, which moved a test's energy by under 0.2 meV. Where the carrier leaves its orbital on the defect, the difference of the two curves is extended as a straight line. Levels have Kumagai and Oba's correction (Phys. Rev. B 89, 195205), and count from that method's own band edges. The ions beyond the cell are added, as a second vibration that a point charge displaces, to the relaxation energies, Huang–Rhys factors, light, barriers and cross-sections. Cross-sections follow Alkauskas, Yan and Van de Walle (Phys. Rev. B 90, 075202), on each method's anharmonic curves. All take HSE06's electron–phonon coupling with the bands within 26 meV of the edge, uncorrected for the cell's charge, and a point charge's Sommerfeld factor at HSE06's harmonic mean mass. That analysis is by our own code. There is no spin–orbit coupling, dispersion term, vibrational entropy or narrowing of the gap by vibrations.", "lab_check": {"result": "This kind missed most of the marks that were set before it was compared with measurements. Only its levels passed. The figures are HSE06's, mostly for Si, Ge and GaN, and no gate oxide or silicon nitride was checked.", "levels": "Passed in HSE06 and DD-r²SCAN, and missed in the other two. 55 of 57 were found, and missed by 0.13 eV on average (10% of the gap), and by up to 0.67. DD-r²SCAN's missed by 0.13, HISS's by 0.18 and r²SCAN's by 0.28. Differences within a host missed by 0.14 eV, which is 90% of their mean size, though those over 0.2 eV had the right sign in 93% of pairs. The only three in oxides (Ga₂O₃ and ZnO) were all about 0.4 eV too shallow (34 to 71% of their depth). HSE06's gaps of GaN and AlN are 8% too narrow, and the other hybrids' 5 to 16% too wide. Oxides' gaps may be further off.", "relaxation_energies": "Missed. 20 were too large by 0.17 eV on average (53% of the measured mean), as an offset and not a factor, and the other hybrids' were larger still. In GaN about 0.07 eV of that comes from how the measured ones are defined. Changes within a host were good to 28%, and those over 0.1 eV had the right sign in 96% of pairs. Ten phonon energies were 37% too low, largely as they leave out the ions beyond the cell.", "light": "Missed. All 16 energies were too low, by 0.45 eV on average (17%; DD-r²SCAN's missed by 12% and HISS's by 11%) and by up to 1.3 in ZnO, though changes over 0.2 eV within a host all had the right sign. Ten widths in GaN were within 11% on average, but their order was unreliable.", "cross_sections": "Missed badly. 30 of 44 got a value. The 16 that release under three times their relaxation energy were off by a median factor of 10, and by up to 10⁵. The other 14 were off by a median factor of about 6,000, and by up to 10¹⁰ or more, nearly all too low, as were all 7 at attractive centres.", "barriers": "Missed. The cross-sections' own had a value for only 11, which missed by 0.02 eV on average, or as much as their size. Of the 16 classical barriers on the curves, 8 were under 0.1 eV, and the rest were 0.12 to 2.3 eV. So a high barrier or a small cross-section here doesn't show that the real capture is slow."}, "known_error": "A random sample, of 69 levels of 25 defects, was repeated in HSE06 in a cell about twice as large, at one k-point. In gaps over 2 eV the levels moved by 0.3% of the gap on average, the relaxation energies by 1.5% of their mean and the barriers by 5% of theirs. In narrower gaps those were 1.3%, 7% and 27%, the last mostly in a few cases. Cross-sections typically moved under twofold, but at worst by over 10⁵ (in Ge). By the later, fuller set of those repeats, about one in nine distances between the minima, and one in seven Huang–Rhys factors, moved by 10% or more. Searching 26 crossings in all coordinates changed their barriers by about 20% of their mean, and lowered 5 by over 0.1 eV. In a small cell, VASP's HSE06 repeated 172 sums of the two relaxation energies to 0.3% of their mean in the wider gaps, and to 0.5% in the narrower. In one more it ended in another electronic state, and was 55% higher. A barrier that rests on an extended curve is rough. Searching 61 defects again, with three times the random moves, found a lower state at 7 of their 183 stable charges (4%).", "definitions": "Q is the mass-weighted distance along the straight line from the higher charge's minimum (x = 0) to the lower's (x = 1). A charge's relaxation energy is its energy at the other's structure above its own minimum. Its phonon energy is from the cell's curvature along Q about that minimum, and its Huang–Rhys factor counts the phonons in its relaxation. A barrier on the curves is the least classical energy at which the two states meet, with the carrier at its band's edge. Tunnelling or a crossing off the line can make a real activation energy far lower, and a repulsive centre's field adds to it. Marcus's is (released − λ)²/4λ, for the mean relaxation energy λ, where the two are within twofold. A capture is inverted if it releases more than the final charge's relaxation energy. Light's energies are vertical ones, between the level and that band's edge. They're given where they lie in the gap and both charges keep the carrier on the defect, and don't show that it glows. A width is at half height, for a Gaussian. It takes one vibration along the line for all those in the cell, and so is narrower than they would give wherever soft and stiff ones both take part. A cross-section is for direct capture by many phonons alone, into one final structure, and is the coefficient over √(3kT/m), with the density-of-states mass. It leaves out capture through excited or hydrogen-like states, other vibrations, Auger capture and light, so a real one can be far larger. The carrier is taken to be in its band, though many oxides trap holes by themselves. A host's atom between the sites, with an empty site beside it, has sometimes just swung aside by about 1 Å, with its bonds whole. A small v is a vacancy.", "notes_with_values_in_HSE06_unless_they_name_another_method": ["Some of these results are doubtful; see the notes after them."], "band_gap_eV": {"HSE06": 7.82, "DD-r²SCAN": 10.58, "HISS": 8.97, "r²SCAN": 6.61}, "level_above_valence_band_eV": {"HSE06": 6.04, "DD-r²SCAN": 7.61, "HISS": 6.72, "r²SCAN": 5.17}, "distance_between_the_minima_u½Å": {"HSE06": 4.38, "DD-r²SCAN": 4.67, "HISS": 4.55, "r²SCAN": 4.19}, "longest_move_of_an_atom_Å": {"HSE06": 0.44, "DD-r²SCAN": 0.45, "HISS": 0.43, "r²SCAN": 0.43}, "part_of_each_relaxation_energy_from_ions_beyond_the_cell_eV": 0.33, "states": [{"charge": 1, "net_spin_μB": 1, "structure_in_HSE06": "One C lies 0.77 Å from a 2-fold site of O, with 1 O at 1.35 Å, 1 Si at 1.82 Å and 1 Zr at 2.14 Å. One Zr lies between the sites, with 5 O at 1.89 to 2.59 Å and 1 C at 2.14 Å. A 4-fold site of Si is empty, 1.52 Å from the C and 1.57 Å from the Zr. Those two atoms are 2.14 Å apart.", "relaxation_energy_eV": {"HSE06": 1.24, "DD-r²SCAN": 1.32, "HISS": 1.3, "r²SCAN": 1.23}, "phonon_energy_meV": {"HSE06": 21, "DD-r²SCAN": 21, "HISS": 21, "r²SCAN": 22}, "Huang_Rhys_factor": {"HSE06": 45.0, "DD-r²SCAN": 50.0, "HISS": 48.0, "r²SCAN": 43.0}}, {"charge": 0, "net_spin_μB": 2, "structure_in_HSE06": "One C lies 0.77 Å from a 2-fold site of O, with 1 O at 1.39 Å, 1 Si at 1.83 Å and 1 Zr at 2.16 Å. One Zr lies between the sites, with 4 O at 1.95 to 2.47 Å and 1 C at 2.16 Å. A 4-fold site of Si is empty, 1.47 Å from the C and 1.50 Å from the Zr. Those two atoms are 2.16 Å apart.", "relaxation_energy_eV": {"HSE06": 1.1, "DD-r²SCAN": 1.2, "HISS": 1.14, "r²SCAN": 1.07}, "phonon_energy_meV": {"HSE06": 21, "DD-r²SCAN": 21, "HISS": 21, "r²SCAN": 21}, "Huang_Rhys_factor": {"HSE06": 39.0, "DD-r²SCAN": 44.0, "HISS": 41.0, "r²SCAN": 38.0}}], "electron_capture": {"reaction": "C_O–Zr_Si(+1) + e⁻ → C_O–Zr_Si(0)", "centre": "attractive", "energy_released_eV": {"HSE06": 1.78, "DD-r²SCAN": 2.97, "HISS": 2.25, "r²SCAN": 1.43}, "barrier_rests_on_an_extended_curve_in": "DD-r²SCAN and r²SCAN", "barrier_on_the_curves_eV": {"r²SCAN": 0.05}, "Marcus's_barrier_eV": {"HSE06": 0.08, "DD-r²SCAN": 0.58, "HISS": 0.22, "r²SCAN": 0.02}, "emitted_light_eV": {"HSE06": 0.68, "DD-r²SCAN": 1.77, "HISS": 1.11, "r²SCAN": 0.36}, "its_width_at_0_K_eV": {"HSE06": 0.53, "DD-r²SCAN": 0.53, "HISS": 0.52}, "absorbed_light_that_frees_the_carrier_eV": {"HSE06": 3.02, "DD-r²SCAN": 4.29, "HISS": 3.55, "r²SCAN": 2.66}, "doubts_on_the_cross_section": "With the coupling at C_O–Zr_Si(+1) instead, HSE06 gives 2.5e-16 cm². A value over 8.7e-14 cm² passes what s-wave scattering allows at 300 K, so it only shows that the capture is very fast.", "direct_multiphonon_cross_section_at_300_K_cm²": {"HSE06": 1.4e-14, "DD-r²SCAN": 6.7e-20, "HISS": 2.3e-16, "r²SCAN": 1.1e-13}, "its_range_among_the_hybrids_in_decades": 5.3, "in_HSE06": {"coupling_eV_per_u½Å": 0.02, "coupling_taken_at": "C_O–Zr_Si(0)", "Sommerfeld_factor_at_300_K": 25.0, "coefficient_at_300_K_cm³_per_s": 2.3e-07, "cross_section_cm²": {"150 K": 2.1e-14, "450 K": 1.3e-14}, "its_activation_energy_near_300_K_eV": -0.01}}, "hole_capture": {"reaction": "C_O–Zr_Si(0) + h⁺ → C_O–Zr_Si(+1)", "centre": "neutral", "energy_released_eV": {"HSE06": 6.04, "DD-r²SCAN": 7.61, "HISS": 6.72, "r²SCAN": 5.17}, "barrier_on_the_curves_eV": {"HSE06": "over 2.5", "DD-r²SCAN": "over 2.5", "HISS": "over 2.5", "r²SCAN": "over 2.5"}, "Marcus's_barrier_eV": {"HSE06": "over 2.5", "DD-r²SCAN": "over 2.5", "HISS": "over 2.5", "r²SCAN": "over 2.5"}, "emitted_light_eV": {"HSE06": 4.8, "DD-r²SCAN": 6.3, "HISS": 5.42, "r²SCAN": 3.94}, "its_width_at_0_K_eV": {"HSE06": 0.57, "DD-r²SCAN": 0.57, "HISS": 0.57, "r²SCAN": 0.57}, "absorbed_light_that_frees_the_carrier_eV": {"HSE06": 7.14, "DD-r²SCAN": 8.81, "HISS": 7.86, "r²SCAN": 6.24}, "doubts_on_the_cross_section": "In HSE06 the capture releases over three times its relaxation energy, where one vibration gives far too little, and other routes usually take over.", "direct_multiphonon_cross_section_at_300_K_cm²": {"HSE06": "under 1e-24", "DD-r²SCAN": "under 1e-24", "HISS": "under 1e-24", "r²SCAN": "under 1e-24"}, "in_HSE06": {"coupling_eV_per_u½Å": 0.018, "coupling_taken_at": "C_O–Zr_Si(+1)", "Sommerfeld_factor_at_300_K": 1.0}}, "agreement_between_methods": {"the_level_lies": {"in the gap's upper half": "HSE06, DD-r²SCAN, HISS and r²SCAN"}, "the_lower_barrier_on_the_curves_is": {"the electron's": "HSE06, DD-r²SCAN, HISS and r²SCAN"}, "the_electron's_capture_is": {"inverted": "HSE06, DD-r²SCAN, HISS and r²SCAN"}, "the_hole's_capture_is": {"inverted": "HSE06, DD-r²SCAN, HISS and r²SCAN"}, "range_of_λ_among_the_hybrids_as_percent_of_its_mean": 7}, "atoms_in_HSE06": {"orbital_that_takes_the_carrier": "By Löwdin's projections at x = 0.5 and one k-point, which can make like atoms differ, it has 78% on Zr1 (mostly d), and 0% on the half of the atoms that is furthest from the defect.", "bonds_and_near_distances_that_change_most_Å_from_+1_to_0": ["O6–Zr1 2.592 → 3.024", "O2–Zr1 1.935 → 2.025", "O5–Zr1 2.393 → 2.473", "O4–Zr1 2.366 → 2.429", "Zr1–O1 2.896 → 2.953", "Si2–O6 1.686 → 1.629"], "columns": "atom | place at x = 0, in Å from the defect's middle | move to x = 1, in Å | moments at x = 0 and 1, in μB | Bader charges likewise", "nearest_atoms": ["C1 | 0.16 -1.10 0.17 | 0.01 0.05 0.01 | 0.50 0.61 | -0.60 -0.69", "Zr1 | -0.72 0.74 -0.50 | 0.03 0.13 0.15 | 0.12 0.79 | 2.53 2.07", "O1 | 1.12 -0.85 1.08 | 0.20 -0.03 -0.16 | 0.14 0.14 | -1.40 -1.42", "O2 | 1.02 1.18 -1.22 | 0.09 -0.11 -0.03 | 0.03 0.05 | -1.47 -1.53", "Si1 | -0.23 -2.20 -1.23 | -0.03 0.08 -0.01 | 0.08 0.12 | 3.22 3.21", "O3 | -0.57 1.70 1.12 | -0.10 -0.21 0.37 | 0.01 0.03 | -1.45 -1.51", "O4 | -1.45 2.27 -2.15 | -0.01 0.01 -0.03 | 0.00 0.01 | -1.66 -1.68", "O5 | -3.08 1.05 -0.68 | -0.05 -0.04 -0.04 | 0.00 0.02 | -1.66 -1.68", "O6 | -1.39 -1.24 -2.04 | -0.01 -0.15 -0.19 | 0.01 0.03 | -1.66 -1.69", "Si2 | -2.71 -1.59 -3.03 | -0.04 -0.05 -0.08 | 0.00 0.01 | 3.34 3.34", "O7 | -1.47 2.30 3.46 | 0.03 0.20 0.22 | 0.00 0.00 | -1.67 -1.68"]}, "curves_in_HSE06": {"columns": "x | Q in u½Å | the cell's energy in eV above its own minimum, of C_O–Zr_Si(+1) | of C_O–Zr_Si(0). Brackets mark a point that the curve leaves out, as one charge's electrons are changing their state there or before it, and a dash one that wasn't obtained.", "points": ["-1.30 | -5.71 | 2.649 | –", "-1.01 | -4.44 | 1.443 | –", "-0.71 | -3.11 | 0.639 | (1.972)", "-0.38 | -1.66 | 0.166 | 1.324", "0.00 | 0.00 | 0.000 | 0.766", "0.25 | 1.09 | 0.061 | 0.464", "0.50 | 2.19 | 0.237 | 0.221", "0.75 | 3.28 | 0.520 | 0.059", "1.00 | 4.38 | 0.912 | 0.000", "1.39 | 6.09 | 1.763 | 0.167", "1.73 | 7.58 | 2.767 | 0.623", "2.07 | 9.07 | 4.059 | 1.418", "2.42 | 10.58 | 5.701 | 2.614"]}, "host_crystal": {"primitive_cell_Å": ["4.9192 0.0000 0.0000", "-2.4596 4.2602 0.0000", "0.0000 0.0000 5.4160"], "supercell_matrix": [[-2, 1, 0], [-2, -3, 0], [2, 1, 2]], "nearest_image_Å": 13, "means_over_directions_in_r²SCAN": {"optical_permittivity": 2.4, "static_permittivity": 4.5, "mean_longitudinal_optical_phonon_meV": 124}, "masses_of_one_band_and_valley_in_HSE06": {"electron": {"density_of_states": 0.49, "harmonic_mean": 0.49}, "hole": {"density_of_states": 4.2, "harmonic_mean": 3.0}}}, "notes_on_the_results": {"notes_with_values_in_HSE06_unless_they_name_another_method": ["In C_O–Zr_Si(+1), Zr has left its site.", "The search for starts, in HSE06 or r²SCAN, met a state a little under its own lowest C_O–Zr_Si(+1), at this charge or another, in which the host had rearranged further or another defect had formed. That state wasn't taken as a start.", "This C_O–Zr_Si(0) lies 2.81 eV above the lowest that was found at that charge, and so is metastable. The level between the two charges' lowest states is at 3.23 eV from the valence band's edge.", "In C_O–Zr_Si(0), Zr has left its site.", "At its own structure C_O–Zr_Si(0) has a lower electronic state than the one whose values are given: by 0.90 eV in r²SCAN (net spin 0 μB).", "At the other charge's structure C_O–Zr_Si(0) has a lower electronic state than the one whose values are given: by 1.74 eV in HSE06 (net spin 0 μB) and 1.73 eV in r²SCAN (net spin 0 μB).", "In the search for starts this pair at 0 lay above its separated parts at every Fermi level, so there it isn't bound, and would last only while they can't move.", "A level that involves a strongly relaxed state can depend on the cell. "]}, "run_times": ["HSE06 relaxation and search for lower electronic states in our DFT code, 4 runs (144 atoms): 27 to 48 s each on one H100.", "HSE06 in our DFT code: both charges' relaxations, the points of both curves, and the searches for lower electronic states (144 atoms): 167 s on one H100.", "HSE06 relaxation of the perfect supercell, and band edges in the primitive cell, in our DFT code (144 atoms): 15 s on one H200.", "HSE06 electron–phonon couplings with the band edges in our DFT code (144 atoms): 130 s on one H100.", "DD-r²SCAN in our DFT code: both charges' relaxations, the points of both curves, and the searches for lower electronic states (144 atoms): 307 s on one H100.", "DD-r²SCAN relaxation of the perfect supercell, and band edges in the primitive cell, in our DFT code (144 atoms): 14 s on one H200.", "HISS in our DFT code: both charges' relaxations, the points of both curves, and the searches for lower electronic states (144 atoms): 590 s on one H100.", "HISS relaxation of the perfect supercell, and band edges in the primitive cell, in our DFT code (144 atoms): 24 s on one H200.", "r²SCAN in our DFT code: both charges' relaxations, the points of both curves, and the searches for lower electronic states (144 atoms): 758 s on 32 vCPUs (AMD EPYC 9755).", "r²SCAN relaxation of the perfect supercell, and band edges in the primitive cell, in our DFT code (144 atoms): 10 s on 32 vCPUs (AMD EPYC)."]}